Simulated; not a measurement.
{"formula": "AgCu5Cl12", "space_group": "P-1", "property": "magnetic ground state among collinear orders", "method": {"name": "r²SCAN+rVV10", "program": "dft", "known_error": "On insulators without a U in our tests, it told rightly whether a magnet has a net moment or is an antiferromagnet in 124 of 135, missed measured ordered moments by 0.4 μB on average, and gave an order to 9 of 22 that really have none. Its competing phases and elements may have used any of our builds. Put on one zero, their energies agreed within 0.13 meV per atom in nine of ten, but about one magnetic run in fifty ended in another state."}, "notes": ["The moments are spins alone, and a site's is that within a sphere whose radius is about 0.4 of its atom's shortest bond.", "A label such as Cu1 counts that element's sites, in the structure's order.", "r²SCAN binds monovalent Cu in halides too weakly against divalent Cu and the metal, by 0.3 to 0.5 eV for each Cu atom in our tests against measurement. So it makes the real CuCl, CuBr and CuI unstable, and halides with less Cu too stable.", "Without a U, the gap in r²SCAN+rVV10 of a compound with moments on an open d shell can be several times too narrow."], "caution": "Some of these results are doubtful; see the notes after them.", "values": {"magnetic_order": "ferrimagnetic", "kind_of_order_is_decided_in_this_method": true, "net_moment_μB_per_formula_unit": 0.0, "site_moments_μB": {"Ag": 0.37, "Cu1": -0.57, "Cu2": -0.57, "Cu3": 0.58, "Cl1": 0.2, "Cl2": -0.17, "Cl3": 0.17, "Cl4": -0.17, "Cl5": 0.2, "Cl6": -0.16}, "list_of_orders": [{"order": "spins opposed in none of the Cu3–Cu3 pairs at 3.34 Å, none of the Ag–Cu3 pairs at 3.35 Å, none of the Cu1–Cu2 pairs at 3.38 Å, all of the Cu2–Cu2 pairs at 3.39 Å and none of the Cu2–Cu3 pairs at 5.75 Å", "energy_meV_per_magnetic_atom": -7.0}, {"order": "the ground state's order (spins opposed in none of the Cu3–Cu3 pairs at 3.34 Å, none of the Ag–Cu3 pairs at 3.35 Å, none of the Cu1–Cu2 pairs at 3.38 Å, none of the Cu2–Cu2 pairs at 3.39 Å and all of the Cu2–Cu3 pairs at 5.75 Å)", "energy_meV_per_magnetic_atom": -6.9}, {"order": "spins opposed in none of the Cu3–Cu3 pairs at 3.34 Å, none of the Ag–Cu3 pairs at 3.35 Å, none of the Cu1–Cu2 pairs at 3.38 Å, all of the Cu2–Cu2 pairs at 3.39 Å and all of the Cu2–Cu3 pairs at 5.75 Å", "energy_meV_per_magnetic_atom": -6.2}, {"order": "spins opposed in all of the Cu3–Cu3 pairs at 3.34 Å, none of the Ag–Cu3 pairs at 3.35 Å, none of the Cu1–Cu2 pairs at 3.38 Å, all of the Cu2–Cu2 pairs at 3.39 Å and all of the Cu2–Cu3 pairs at 5.75 Å", "energy_meV_per_magnetic_atom": -6.1}, {"order": "Ag opposed to Cu (spins opposed in none of the Cu3–Cu3 pairs at 3.34 Å, all of the Ag–Cu3 pairs at 3.35 Å, none of the Cu1–Cu2 pairs at 3.38 Å, none of the Cu2–Cu2 pairs at 3.39 Å and none of the Cu2–Cu3 pairs at 5.75 Å)", "energy_meV_per_magnetic_atom": 0}]}, "structure": {"cell": {"a": 3.706, "b": 9.019, "c": 12.024, "alpha": 96.71, "beta": 74.89, "gamma": 96.92}, "sites": [["Ag", "1a", 0, 0, 0], ["Cu", "1f", 0.5, 0, 0.5], ["Cu", "2i", 0.172, 0.3338, 0.4986], ["Cu", "2i", 0.2771, 0.6607, 0.0066], ["Cl", "2i", 0.2323, 0.8688, 0.1308], ["Cl", "2i", 0.2426, 0.1134, 0.3814], ["Cl", "2i", 0.2766, 0.4511, 0.8812], ["Cl", "2i", 0.0959, 0.5523, 0.6178], ["Cl", "2i", 0.1823, 0.2338, 0.1134], ["Cl", "2i", 0.5522, 0.7782, 0.3857]], "relaxed_in": "r²SCAN+rVV10", "starting_structure": "a calculated one from the Alexandria database"}, "ground_state": {"method": "r²SCAN+rVV10", "program": "dft", "energy_above_hull_meV_per_atom": 21}, "notes_on_the_results": {"notes": ["By their coarse meshes of k-points, the list's energies can be several meV off.", "The crystal's relaxation moved far from the starting structure.", "Spins are parallel out to 3.81 Å, and opposed in all of the Cu2–Cu3 pairs at 5.74 Å and in all of the Ag–Cu1 pairs at 5.81 Å.", "No state is clearly lower than this one, of those found from 51 collinear starts. The list's distances and energies, per Ag or Cu atom, are from rougher runs with fewer k-points, on the structure relaxed from parallel spins. With the two compared states relaxed and with the full k-points, this state lies 7.4 meV per Ag or Cu atom below the state that parallel spins led to. Some spins of a parallel start turned over by themselves, so there is no relaxed parallel state to compare with. The list leaves out further states, from −5.6 up."]}}